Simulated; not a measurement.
{"material": "amorphous Ta₀.₆Ga₀.₄O₂.₁ on Si", "family": "amorphous insulators on silicon, germanium and other cubic channels", "design": {"channel": "Si", "host": "Ta", "guest": "Ga", "share": 0.4, "nitrogen": 0}, "what": "one periodic stack of amorphous Ta₀.₆Ga₀.₄O₂.₁ and Si(001), with two interfaces", "formula": "Ga15Ta23O96Si88", "method": "A stack is periodic, with two abrupt interfaces on Si(001), and has no native oxide, interlayer, hydrogen or fixed charge. The insulator has just enough extra anions to take the electrons of the faces' cut bonds. The insulator was melted and quenched between the faces by the learned potential PET-MAD, with every mass set to 25 u, under restraints that keep the channel whole, its back bonds free of anions, the anions apart and the film unpolarised. Then r²SCAN relaxed it for up to about eight steps at one k-point, with the channel's inner planes held, and lined up the two sides by the potentials at their atoms. The insulator's edges are medians over 6 cells of the glass alone, which PET-MAD quenched and r²SCAN relaxed. They are from PBE0 with 1/ε∞ of exact exchange, in one snapshot of PET-MAD's zero-point and 300 K vibrations. The channel's edges are HSE06's at r²SCAN's lattice, with the valence edge raised as spin–orbit coupling raises r²SCAN's. The code is our DFT code, but for the channel's lattice and spin–orbit shift and the glass's ε∞, which are VASP's.", "check_against_measurements": {"summary": "This method failed its check, against internal photoemission from one group on 12 channels and photoemission from seven groups on silicon. Between channels, a change in the insulator's conduction edge over the channel's valence edge was 0.68 eV off (root mean square), where 0.5 was allowed and predicting no change gives 0.70. A change of insulator was 0.69 eV off for electrons, against 0.64, and 0.87 for holes, against 0.92. Without silica, both were about twice as far off as predicting no change. Against internal photoemission, the conduction edges of insulators other than silica lay 0.5 eV too low on silicon, on average, and 0.5 eV too high on germanium. Barriers for holes were 0.7 eV too high on average, and Al₂O₃'s and HfO₂'s on silicon 0.9 to 2.3 eV too high. Nine of the alloy channels weren't compared, SiGe among them. The channel's gap, which the barrier for electrons subtracts, is unchecked, as are the density, the permittivity and the bonds.", "properties": {}}, "caveats": ["The potential feels no long-range field, and it sets where the ions near the interface end up, and so the interface's dipole. Melting eight pairs again in r²SCAN moved their mean barriers by up to 0.7 eV, and the standard errors leave that out.", "A stack has a gap if r²SCAN gives it over 0.3 eV at its one k-point. The others are averaged in, and the mean is unsound if they are the majority.", "By our own rule, a cell is partly crystallised if its cations' strongest Bragg peak is over half a perfect crystal's. Glassy ones have 0.15 to 0.4 of it, and some lie between.", "The hybrid's gaps of these glasses can miss those of real films by about 2 eV either way. Silica's is 9.9 eV against a measured 8.9 (Afanas'ev and Stesmans, 2000)."], "against_photoemission": "This very pair wasn't compared. In the check's Ta₂O₅ on Si, the barrier for holes is 0.53 eV above one group's measured value. This design may miss by another amount.", "this_stack": {"electron_barrier_ev": 0.778, "hole_barrier_ev": 4.161, "r2scan_gap_at_one_k_point_ev": 1.149}, "mean_of_all_stacks": {"electron_barrier_ev": 0.589, "hole_barrier_ev": 4.351, "percent_with_a_gap": 80.0}, "partly_crystallised": false, "strongest_bragg_peak_of_the_cations": 0.217, "mean_atom_of_the_channel_faces": {"bonds_to_insulator_anions": 2.062, "bonds_to_insulator_cations": 0.0, "bonds_along_the_face": 0.0, "share_with_under_four_bonds": 0.0}, "largest_force_left_ev_angstrom": 0.081, "quench_ps": 14.4, "structure_from_learned_potential": {"lattice_angstrom": [[10.88, 0.0, 0.0], [0.0, 10.88, 0.0], [0.0, 0.0, 33.098]], "sites_fractional": [["Si", 0.9701, 0.9816, 0.4136], ["Si", 0.2657, 0.2631, 0.4099], ["Si", 0.9761, 0.4777, 0.4119], ["Si", 0.2618, 0.7628, 0.4083], ["Si", 0.477, 0.9622, 0.4119], ["Si", 0.7608, 0.2787, 0.4101], ["Si", 0.478, 0.4636, 0.4089], ["Si", 0.7641, 0.7734, 0.4099], ["Si", 0.1213, 0.3723, 0.3707], ["Si", 0.3771, 0.1189, 0.3722], ["Si", 0.1164, 0.8762, 0.3714], ["Si", 0.3745, 0.6186, 0.3708], ["Si", 0.6216, 0.3723, 0.366], ["Si", 0.8671, 0.1249, 0.3723], ["Si", 0.6231, 0.8734, 0.3681], ["Si", 0.8717, 0.6238, 0.3716], ["Si", 0.9967, 0.2461, 0.3299], ["Si", 0.2472, 0.9989, 0.3302], ["Si", 0.9978, 0.7477, 0.3296], ["Si", 0.2465, 0.4981, 0.3292], ["Si", 0.4974, 0.2422, 0.3283], ["Si", 0.7472, 0.0022, 0.3288], ["Si", 0.4984, 0.7447, 0.3288], ["Si", 0.7486, 0.5024, 0.3284], ["Si", 0.125, 0.125, 0.2876], ["Si", 0.375, 0.375, 0.2876], ["Si", 0.125, 0.625, 0.2876], ["Si", 0.375, 0.875, 0.2876], ["Si", 0.625, 0.125, 0.2876], ["Si", 0.875, 0.375, 0.2876], ["Si", 0.625, 0.625, 0.2876], ["Si", 0.875, 0.875, 0.2876], ["Si", 0.0, 0.0, 0.2465], ["Si", 0.25, 0.25, 0.2465], ["Si", 0.0, 0.5, 0.2465], ["Si", 0.25, 0.75, 0.2465], ["Si", 0.5, 0.0, 0.2465], ["Si", 0.75, 0.25, 0.2465], ["Si", 0.5, 0.5, 0.2465], ["Si", 0.75, 0.75, 0.2465], ["Si", 0.125, 0.375, 0.2054], ["Si", 0.375, 0.125, 0.2054], ["Si", 0.125, 0.875, 0.2054], ["Si", 0.375, 0.625, 0.2054], ["Si", 0.625, 0.375, 0.2054], ["Si", 0.875, 0.125, 0.2054], ["Si", 0.625, 0.875, 0.2054], ["Si", 0.875, 0.625, 0.2054], ["Si", 0.0, 0.25, 0.1644], ["Si", 0.25, 0.0, 0.1644], ["Si", 0.0, 0.75, 0.1644], ["Si", 0.25, 0.5, 0.1644], ["Si", 0.5, 0.25, 0.1644], ["Si", 0.75, 0.0, 0.1644], ["Si", 0.5, 0.75, 0.1644], ["Si", 0.75, 0.5, 0.1644], ["Si", 0.125, 0.125, 0.1233], ["Si", 0.375, 0.375, 0.1233], ["Si", 0.125, 0.625, 0.1233], ["Si", 0.375, 0.875, 0.1233], ["Si", 0.625, 0.125, 0.1233], ["Si", 0.875, 0.375, 0.1233], ["Si", 0.625, 0.625, 0.1233], ["Si", 0.875, 0.875, 0.1233], ["Si", 0.0042, 0.9979, 0.0825], ["Si", 0.253, 0.2481, 0.0809], ["Si", 0.0066, 0.4981, 0.0813], ["Si", 0.2509, 0.7462, 0.082], ["Si", 0.5047, 0.0023, 0.0809], ["Si", 0.7436, 0.2532, 0.0823], ["Si", 0.5037, 0.4988, 0.0813], ["Si", 0.747, 0.7525, 0.081], ["Si", 0.1351, 0.3759, 0.0379], ["Si", 0.3888, 0.1336, 0.0397], ["Si", 0.1283, 0.8707, 0.0406], ["Si", 0.3815, 0.6269, 0.0404], ["Si", 0.6225, 0.3737, 0.0379], ["Si", 0.8767, 0.1295, 0.0453], ["Si", 0.6322, 0.8855, 0.0367], ["Si", 0.8774, 0.6254, 0.0427], ["Si", 0.9773, 0.2691, 0.0036], ["Si", 0.2771, 0.981, 0.0043], ["Si", 0.9799, 0.7659, 0.0004], ["Si", 0.2832, 0.485, 0.9973], ["Si", 0.4932, 0.2729, 0.9822], ["Si", 0.7911, 0.9941, 0.9977], ["Si", 0.4812, 0.777, 0.9999], ["Si", 0.7777, 0.4827, 0.0002], ["O", 0.3741, 0.2767, 0.8865], ["Ta", 0.7019, 0.0229, 0.6508], ["O", 0.02, 0.4013, 0.8031], ["O", 0.9885, 0.6766, 0.5218], ["O", 0.702, 0.6165, 0.6819], ["O", 0.2147, 0.036, 0.9629], ["O", 0.63, 0.4218, 0.7381], ["Ga", 0.6989, 0.7763, 0.7911], ["Ta", 0.7866, 0.7419, 0.6536], ["O", 0.2382, 0.5367, 0.9532], ["Ga", 0.9082, 0.9807, 0.8196], ["Ga", 0.6953, 0.3384, 0.9089], ["O", 0.4927, 0.1479, 0.8084], ["O", 0.395, 0.2377, 0.5846], ["O", 0.8697, 0.3758, 0.4235], ["Ta", 0.3843, 0.1723, 0.635], ["Ta", 0.5925, 0.6406, 0.9106], ["Ta", 0.4971, 0.1327, 0.8637], ["O", 0.6194, 0.2455, 0.8707], ["Ta", 0.2678, 0.153, 0.9245], ["Ta", 0.5623, 0.2878, 0.7719], ["Ta", 0.5915, 0.8762, 0.503], ["Ga", 0.7279, 0.894, 0.8808], ["O", 0.5021, 0.7091, 0.4996], ["O", 0.7828, 0.0935, 0.6053], ["O", 0.7505, 0.5512, 0.9558], ["Ga", 0.3326, 0.7364, 0.6558], ["O", 0.7023, 0.8608, 0.6203], ["O", 0.0747, 0.9247, 0.825], ["O", 0.5358, 0.9687, 0.4576], ["O", 0.5659, 0.8582, 0.7733], ["O", 0.2956, 0.7911, 0.7833], ["O", 0.5379, 0.0833, 0.6474], ["O", 0.957, 0.2496, 0.7428], ["O", 0.2096, 0.3326, 0.75], ["O", 0.2106, 0.7028, 0.4503], ["O", 0.8804, 0.3764, 0.9883], ["Ga", 0.8763, 0.6416, 0.9281], ["O", 0.0663, 0.8108, 0.7406], ["Ta", 0.8216, 0.0877, 0.5492], ["O", 0.9232, 0.1525, 0.8262], ["O", 0.2539, 0.0646, 0.6383], ["O", 0.1987, 0.3051, 0.9357], ["O", 0.4118, 0.5407, 0.5534], ["Ta", 0.1348, 0.6169, 0.493], ["Ga", 0.1091, 0.6986, 0.6968], ["O", 0.4225, 0.1649, 0.9531], ["O", 0.5159, 0.4015, 0.8107], ["Ga", 0.1471, 0.9923, 0.6765], ["O", 0.3374, 0.3117, 0.6623], ["O", 0.6886, 0.7348, 0.4508], ["O", 0.7591, 0.8857, 0.6896], ["Ga", 0.6249, 0.607, 0.4811], ["O", 0.1972, 0.8315, 0.6718], ["O", 0.0053, 0.1794, 0.965], ["O", 0.165, 0.1115, 0.7157], ["O", 0.5909, 0.9936, 0.8768], ["O", 0.3921, 0.3897, 0.9767], ["O", 0.6629, 0.6081, 0.7903], ["O", 0.2213, 0.1312, 0.803], ["O", 0.2091, 0.2495, 0.5286], ["Ta", 0.309, 0.4321, 0.9111], ["Ta", 0.1255, 0.1238, 0.4955], ["O", 0.4715, 0.3269, 0.5153], ["O", 0.8861, 0.9895, 0.7616], ["O", 0.2046, 0.4817, 0.8674], ["O", 0.2275, 0.4215, 0.5939], ["O", 0.9793, 0.9887, 0.684], ["Ga", 0.1709, 0.048, 0.8473], ["O", 0.3693, 0.3671, 0.4216], ["O", 0.714, 0.9973, 0.5156], ["O", 0.2354, 0.7164, 0.532], ["Ga", 0.1296, 0.7979, 0.791], ["O", 0.3749, 0.8769, 0.9884], ["O", 0.8511, 0.2721, 0.903], ["O", 0.8051, 0.7289, 0.7489], ["O", 0.529, 0.7225, 0.957], ["Ta", 0.0652, 0.4107, 0.7315], ["O", 0.3225, 0.0505, 0.8769], ["Ta", 0.0519, 0.5189, 0.8445], ["O", 0.9447, 0.7295, 0.6771], ["Ga", 0.9072, 0.8563, 0.7254], ["Ga", 0.2237, 0.4369, 0.6486], ["O", 0.9416, 0.5523, 0.8851], ["Ta", 0.9209, 0.1268, 0.9174], ["Ta", 0.8687, 0.7556, 0.5533], ["O", 0.1128, 0.5717, 0.7344], ["O", 0.787, 0.8579, 0.8282], ["O", 0.8522, 0.6748, 0.6031], ["O", 0.903, 0.9184, 0.5591], ["O", 0.0739, 0.6627, 0.8188], ["O", 0.6134, 0.3062, 0.9549], ["O", 0.7861, 0.4057, 0.8193], ["O", 0.0943, 0.1155, 0.8926], ["O", 0.7023, 0.4877, 0.5111], ["O", 0.5657, 0.7203, 0.8648], ["Ta", 0.3138, 0.3711, 0.5483], ["O", 0.0038, 0.6989, 0.9571], ["O", 0.2072, 0.1996, 0.449], ["Ta", 0.6336, 0.3334, 0.5008], ["O", 0.0146, 0.0456, 0.4544], ["O", 0.5553, 0.4849, 0.4505], ["O", 0.2194, 0.4802, 0.5079], ["O", 0.9701, 0.1416, 0.5295], ["O", 0.6823, 0.2515, 0.4519], ["O", 0.7232, 0.2344, 0.5366], ["Ta", 0.394, 0.7084, 0.5511], ["Ta", 0.8716, 0.2799, 0.7947], ["O", 0.4383, 0.2412, 0.7369], ["O", 0.6786, 0.4955, 0.8849], ["O", 0.2291, 0.6016, 0.6632], ["O", 0.7907, 0.0607, 0.9529], ["O", 0.8823, 0.4736, 0.7362], ["O", 0.396, 0.7462, 0.6062], ["O", 0.7678, 0.1283, 0.6887], ["O", 0.4327, 0.7656, 0.7], ["O", 0.8844, 0.8786, 0.9904], ["O", 0.207, 0.9941, 0.509], ["O", 0.7219, 0.2124, 0.7734], ["O", 0.3697, 0.0104, 0.7377], ["O", 0.0295, 0.5353, 0.4537], ["O", 0.8688, 0.8731, 0.4244], ["Ga", 0.644, 0.4913, 0.8307], ["O", 0.8723, 0.9916, 0.8816], ["Ta", 0.2777, 0.1694, 0.7522], ["O", 0.7195, 0.7551, 0.5276], ["Ta", 0.4151, 0.8522, 0.7485], ["Ta", 0.7387, 0.5574, 0.7362], ["O", 0.3649, 0.8655, 0.4191], ["O", 0.48, 0.8889, 0.5429], ["Ga", 0.9099, 0.1038, 0.7187], ["O", 0.753, 0.7511, 0.9114], ["O", 0.4507, 0.5281, 0.9061], ["O", 0.0847, 0.3878, 0.6769]]}, "structure_after_r2scan": {"lattice_angstrom": [[10.88, 0.0, 0.0], [0.0, 10.88, 0.0], [0.0, 0.0, 33.098]], "sites_fractional": [["Si", 0.9717, 0.9833, 0.4133], ["Si", 0.2672, 0.266, 0.41], ["Si", 0.9743, 0.4782, 0.4117], ["Si", 0.2632, 0.7678, 0.4068], ["Si", 0.4765, 0.9654, 0.4102], ["Si", 0.76, 0.2807, 0.4094], ["Si", 0.4784, 0.4652, 0.4084], ["Si", 0.7648, 0.7788, 0.4094], ["Si", 0.1212, 0.3738, 0.3712], ["Si", 0.3766, 0.1219, 0.372], ["Si", 0.1166, 0.8791, 0.3708], ["Si", 0.3752, 0.6208, 0.371], ["Si", 0.6216, 0.3745, 0.3656], ["Si", 0.8677, 0.1263, 0.3727], ["Si", 0.6232, 0.876, 0.3674], ["Si", 0.8709, 0.6255, 0.3722], ["Si", 0.9975, 0.2472, 0.3298], ["Si", 0.2482, 0.0002, 0.3296], ["Si", 0.9981, 0.7484, 0.3295], ["Si", 0.2471, 0.4986, 0.3293], ["Si", 0.4979, 0.2433, 0.3279], ["Si", 0.749, 0.0038, 0.3284], ["Si", 0.499, 0.7453, 0.3284], ["Si", 0.7497, 0.5036, 0.3282], ["Si", 0.125, 0.125, 0.2876], ["Si", 0.375, 0.375, 0.2876], ["Si", 0.125, 0.625, 0.2876], ["Si", 0.375, 0.875, 0.2876], ["Si", 0.625, 0.125, 0.2876], ["Si", 0.875, 0.375, 0.2876], ["Si", 0.625, 0.625, 0.2876], ["Si", 0.875, 0.875, 0.2876], ["Si", 0.0, 0.0, 0.2465], ["Si", 0.25, 0.25, 0.2465], ["Si", 0.0, 0.5, 0.2465], ["Si", 0.25, 0.75, 0.2465], ["Si", 0.5, 0.0, 0.2465], ["Si", 0.75, 0.25, 0.2465], ["Si", 0.5, 0.5, 0.2465], ["Si", 0.75, 0.75, 0.2465], ["Si", 0.125, 0.375, 0.2054], ["Si", 0.375, 0.125, 0.2054], ["Si", 0.125, 0.875, 0.2054], ["Si", 0.375, 0.625, 0.2054], ["Si", 0.625, 0.375, 0.2054], ["Si", 0.875, 0.125, 0.2054], ["Si", 0.625, 0.875, 0.2054], ["Si", 0.875, 0.625, 0.2054], ["Si", 0.0, 0.25, 0.1644], ["Si", 0.25, 0.0, 0.1644], ["Si", 0.0, 0.75, 0.1644], ["Si", 0.25, 0.5, 0.1644], ["Si", 0.5, 0.25, 0.1644], ["Si", 0.75, 0.0, 0.1644], ["Si", 0.5, 0.75, 0.1644], ["Si", 0.75, 0.5, 0.1644], ["Si", 0.125, 0.125, 0.1233], ["Si", 0.375, 0.375, 0.1233], ["Si", 0.125, 0.625, 0.1233], ["Si", 0.375, 0.875, 0.1233], ["Si", 0.625, 0.125, 0.1233], ["Si", 0.875, 0.375, 0.1233], ["Si", 0.625, 0.625, 0.1233], ["Si", 0.875, 0.875, 0.1233], ["Si", 0.0033, 0.9984, 0.0827], ["Si", 0.2535, 0.2462, 0.0812], ["Si", 0.006, 0.4976, 0.0821], ["Si", 0.2513, 0.7452, 0.0824], ["Si", 0.5037, 0.0016, 0.0811], ["Si", 0.7423, 0.2551, 0.0827], ["Si", 0.5043, 0.4986, 0.0819], ["Si", 0.7468, 0.7526, 0.0815], ["Si", 0.1325, 0.3738, 0.039], ["Si", 0.3859, 0.1298, 0.0392], ["Si", 0.1268, 0.8687, 0.0415], ["Si", 0.3805, 0.624, 0.0407], ["Si", 0.62, 0.374, 0.0378], ["Si", 0.8737, 0.1298, 0.0459], ["Si", 0.6303, 0.8831, 0.037], ["Si", 0.8771, 0.6248, 0.044], ["Si", 0.973, 0.2715, 0.0049], ["Si", 0.2755, 0.9748, 0.0054], ["Si", 0.9789, 0.7644, 0.0024], ["Si", 0.2821, 0.4778, 0.9993], ["Si", 0.4915, 0.2639, 0.9875], ["Si", 0.7893, 0.9914, 0.9995], ["Si", 0.4804, 0.773, 0.0004], ["Si", 0.7754, 0.4851, 0.0022], ["O", 0.3763, 0.2717, 0.8869], ["Ta", 0.6963, 0.0354, 0.6487], ["O", 0.0112, 0.4175, 0.8047], ["O", 0.9932, 0.6835, 0.5218], ["O", 0.6975, 0.6273, 0.6802], ["O", 0.2106, 0.0277, 0.9637], ["O", 0.6241, 0.4356, 0.7379], ["Ga", 0.6984, 0.7877, 0.7879], ["Ta", 0.7816, 0.753, 0.6522], ["O", 0.2349, 0.5267, 0.9548], ["Ga", 0.9003, 0.9938, 0.8193], ["Ga", 0.6901, 0.3219, 0.9117], ["O", 0.4909, 0.1574, 0.8077], ["O", 0.3927, 0.25, 0.5847], ["O", 0.8677, 0.3774, 0.4247], ["Ta", 0.38, 0.1862, 0.6348], ["Ta", 0.5993, 0.6211, 0.9152], ["Ta", 0.4922, 0.1269, 0.8625], ["O", 0.6211, 0.2273, 0.8729], ["Ta", 0.271, 0.1423, 0.9261], ["Ta", 0.5609, 0.3067, 0.7745], ["Ta", 0.5957, 0.8775, 0.4993], ["Ga", 0.7268, 0.8959, 0.8801], ["O", 0.5046, 0.7101, 0.4989], ["O", 0.7793, 0.1014, 0.6036], ["O", 0.7466, 0.5615, 0.958], ["Ga", 0.326, 0.7527, 0.654], ["O", 0.6897, 0.8699, 0.6206], ["O", 0.0672, 0.9368, 0.8233], ["O", 0.5388, 0.9755, 0.4558], ["O", 0.5614, 0.8666, 0.7722], ["O", 0.2917, 0.8154, 0.7812], ["O", 0.5329, 0.0972, 0.6474], ["O", 0.9515, 0.263, 0.7434], ["O", 0.2008, 0.3454, 0.7522], ["O", 0.2069, 0.7093, 0.4487], ["O", 0.8781, 0.38, 0.9886], ["Ga", 0.8754, 0.6493, 0.9284], ["O", 0.0605, 0.8203, 0.7406], ["Ta", 0.8183, 0.0945, 0.5469], ["O", 0.9127, 0.1661, 0.826], ["O", 0.2477, 0.0805, 0.6378], ["O", 0.2014, 0.2951, 0.9365], ["O", 0.4114, 0.5495, 0.5543], ["Ta", 0.134, 0.6228, 0.491], ["Ga", 0.1041, 0.7111, 0.6962], ["O", 0.4215, 0.1561, 0.9535], ["O", 0.515, 0.4171, 0.8138], ["Ga", 0.1442, 0.0096, 0.676], ["O", 0.3351, 0.3259, 0.6627], ["O", 0.6859, 0.7435, 0.4509], ["O", 0.7606, 0.9011, 0.6873], ["Ga", 0.6283, 0.6099, 0.4803], ["O", 0.1927, 0.847, 0.6724], ["O", 0.0034, 0.181, 0.9663], ["O", 0.168, 0.1253, 0.7162], ["O", 0.5803, 0.9804, 0.8739], ["O", 0.3876, 0.3793, 0.9796], ["O", 0.6647, 0.6195, 0.7877], ["O", 0.2203, 0.1407, 0.8035], ["O", 0.2039, 0.26, 0.5292], ["Ta", 0.3083, 0.4237, 0.9132], ["Ta", 0.1252, 0.1293, 0.4952], ["O", 0.4673, 0.3344, 0.5151], ["O", 0.8777, 0.0011, 0.7612], ["O", 0.2045, 0.4794, 0.8702], ["O", 0.2254, 0.4316, 0.5933], ["O", 0.978, 0.0066, 0.6859], ["Ga", 0.1662, 0.0551, 0.847], ["O", 0.3707, 0.3695, 0.4226], ["O", 0.7197, 0.9976, 0.5129], ["O", 0.2386, 0.7237, 0.5298], ["Ga", 0.1265, 0.8101, 0.7904], ["O", 0.3741, 0.8725, 0.9884], ["O", 0.8504, 0.2688, 0.9052], ["O", 0.8029, 0.7423, 0.746], ["O", 0.5295, 0.719, 0.9569], ["Ta", 0.0597, 0.4214, 0.7309], ["O", 0.3184, 0.0465, 0.876], ["Ta", 0.0573, 0.5308, 0.8456], ["O", 0.9415, 0.7447, 0.6761], ["Ga", 0.905, 0.8714, 0.7232], ["Ga", 0.2221, 0.4505, 0.6476], ["O", 0.9426, 0.5653, 0.8845], ["Ta", 0.9208, 0.1248, 0.9192], ["Ta", 0.8715, 0.7621, 0.5524], ["O", 0.1075, 0.5827, 0.7336], ["O", 0.7829, 0.865, 0.8267], ["O", 0.8494, 0.6854, 0.6029], ["O", 0.9011, 0.9249, 0.5598], ["O", 0.0903, 0.674, 0.8205], ["O", 0.6106, 0.293, 0.9579], ["O", 0.769, 0.4167, 0.8199], ["O", 0.0908, 0.1128, 0.8931], ["O", 0.7024, 0.4897, 0.5106], ["O", 0.5782, 0.669, 0.8617], ["Ta", 0.3113, 0.3805, 0.547], ["O", 0.0025, 0.7008, 0.9583], ["O", 0.2117, 0.204, 0.4501], ["Ta", 0.6289, 0.3392, 0.4985], ["O", 0.0189, 0.0452, 0.4546], ["O", 0.5577, 0.4859, 0.4504], ["O", 0.2229, 0.4889, 0.5069], ["O", 0.967, 0.1492, 0.5286], ["O", 0.679, 0.2525, 0.4509], ["O", 0.7172, 0.2374, 0.5347], ["Ta", 0.3949, 0.7175, 0.5495], ["Ta", 0.8636, 0.2977, 0.7956], ["O", 0.4319, 0.2687, 0.7401], ["O", 0.6813, 0.4772, 0.8901], ["O", 0.2249, 0.6159, 0.6625], ["O", 0.7909, 0.0546, 0.9537], ["O", 0.8774, 0.4838, 0.7367], ["O", 0.3903, 0.7601, 0.6048], ["O", 0.763, 0.141, 0.6868], ["O", 0.4261, 0.7825, 0.6982], ["O", 0.8836, 0.8769, 0.9923], ["O", 0.2069, 0.0043, 0.5124], ["O", 0.7186, 0.2262, 0.7719], ["O", 0.3765, 0.0322, 0.7364], ["O", 0.0284, 0.5353, 0.454], ["O", 0.8702, 0.8755, 0.4255], ["Ga", 0.6348, 0.5204, 0.8348], ["O", 0.8669, 0.9956, 0.8804], ["Ta", 0.2774, 0.1849, 0.7532], ["O", 0.7231, 0.7577, 0.5267], ["Ta", 0.4126, 0.8706, 0.7463], ["Ta", 0.7335, 0.5687, 0.7347], ["O", 0.3662, 0.8682, 0.4203], ["O", 0.4855, 0.8921, 0.5401], ["Ga", 0.8978, 0.1194, 0.7196], ["O", 0.7477, 0.7526, 0.9102], ["O", 0.4541, 0.5179, 0.913], ["O", 0.0837, 0.3997, 0.6766]]}, "definitions": "The barrier for holes is the channel's valence edge less the insulator's, and that for electrons is the insulator's conduction edge less the channel's. By our own rule, the glass's valence edge passes over one filled level for every 20 anions, which in oxides usually puts it 0.2 to 0.7 eV under the highest, and with nitrogen can put it further. Its conduction edge passes over up to as many empty levels that are spread over fewer than ten atoms.", "run_times": ["r²SCAN and HSE06 on the channel's crystal in our DFT code (8 atoms): 26 s on 16 vCPUs (Intel Xeon).", "melt, quench and vibrations of the glass with PET-MAD, 6 runs (105 atoms): 2,636 to 2,889 s each on 4 vCPUs (AMD EPYC).", "r²SCAN relaxation of the glass in our DFT code, 6 runs (105 atoms): 192 to 932 s each on 16 vCPUs (AMD EPYC, Intel Xeon).", "levels of the glass in our DFT code, once with HSE06 and twice with dielectric-dependent PBE0, 6 runs (105 atoms): 303 to 545 s each on 16 vCPUs (AMD EPYC, Intel Xeon).", "melt and quench of the insulator on the channel with PET-MAD, 10 runs (222 atoms): 634 to 1,440 s each on 16 vCPUs (AMD EPYC, Intel Xeon).", "r²SCAN relaxation of the stack in our DFT code, 10 runs (222 atoms): 136 to 588 s each on 16 vCPUs (AMD EPYC, Intel Xeon)."]}